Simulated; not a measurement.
{"formula": "SrMg4Ge2", "space_group": "P4_2/mnm", "property": "Bader charges", "method": {"name": "r²SCAN, with Bader's analysis of the density", "program": "our DFT code", "known_error": "In our tests on over 100 crystals, our DFT code's and VASP's mean charges of an element differed by 0.01 e in the median, and by about 0.3 e at most, in perchlorates, where our DFT code's match a calculation with all the electrons."}, "notes": ["A Bader charge is not an oxidation state: in a salt it's usually smaller, and in an alloy it also counts how the atoms share the space.", "Our own script averages the atoms' charges, and gives any maximum of the density on a bond between two like atoms of a non-metal or metalloid to those atoms.", "Electrons between the atoms, as in an electride, count as an atom's unless the density has a maximum there."], "caution": "Some of these results are doubtful; see the notes after them.", "values": {"mean_charges_e": {"Sr": 1.36, "Mg": null, "Ge": -2.97}, "mean_basin_volumes_Å3": {"Sr": 20.8, "Mg": 9.5, "Ge": 48.0}, "electrons_outside_the_atoms_per_formula_unit": null}, "structure": {"cell": {"a": 8.601, "c": 4.348}, "sites": [["Sr", "2a", 0, 0, 0], ["Mg", "8i", 0.1635, 0.588, 0], ["Ge", "4f", 0.2862, 0.2862, 0]], "relaxed_in": "r²SCAN", "starting_structure": "a calculated one from the Alexandria database"}, "ground_state": {"method": "r²SCAN", "program": "our DFT code", "energy_above_hull_meV_per_atom": 34, "magnetic_order": "none"}, "notes_on_the_results": {"notes": ["The density has maxima away from the nuclei, whose 0.60 electrons per formula unit belong to no atom.", "Some are so faint that a small change of the density could remove them. Mg has +1.30 e with them and about +1.15 without, so its charge is not settled.", "The basins leave out 4% of the cell, where the density is under 0.001 electrons per bohr³ or belongs to no atom."]}, "run_times": {"this_property": ["Our DFT code, r²SCAN single point with Bader charges (14 atoms, 256 k-points): 61 s on 4 vCPUs (AMD EPYC)."]}}